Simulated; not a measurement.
{"material": "amorphous Sb₃₅Ge₂₅Se₄₀", "family": "selector and phase-change alloys", "design": {"base": "Ge", "second": "Sb", "second_percent": 35, "third": "Se", "third_percent": 40, "fourth": null, "fourth_percent": 0}, "nominal_atomic_percent": {"Ge": 25.0, "Sb": 35.0, "Se": 40.0}, "method": "One cell of this glass, which learned potentials quenched from the melt and DFT then relaxed. One cell's values scatter about the glass's. The melts were cooled under a load, which was chosen to bring six trial glasses near their measured densities. So fast a quench leaves more disorder than a real glass has, and the composition may really crystallise or unmix. VASP then calculated the cells in r²SCAN+rVV10 at one k-point, without spin. A learned potential proposes how the ions follow a strain or a field, and directions in which it slides are pinned. That can leave one cell's modulus a fifth too high. The moduli are Voigt's averages, an upper bound. Neighbours are counted within 0.4 Å of the sum of their covalent radii but not across four-membered rings, and their means are over the atoms. The mean bond length averages each kind of bond's median. The formation energy is from the elements' crystals and molecules, with no correction. The electrons' responses are plain r²SCAN's. The spectrum is of independent electrons on a finer mesh, with the empty bands raised by HSE06's shift. Tauc's line is fitted where α is 100,000 to 400,000 per cm. The index is at 1550 nm, from that spectrum alone. The index leaves out the defects' absorption, below the Tauc gap or under 0.25 eV in r²SCAN. A nearly gapless cell's index can be a fifth from the others'.", "check_against_measurements": {"summary": "Against measurements on chalcogenide films and glasses, this method's mean error, and its root-mean-square error in a change, were: density 3% low and 4% (32 cases, and 1 with no value); Young's modulus 14% low and 20% (32 cases); index 7% high and 11% (18 cases); dielectric constant κ 4% high and 24% (8 cases, and 2 with no value); Tauc gap 22% low and 29% (27 cases). Over amorphous materials of all sorts, they were 1% high and 2% for 50 bond lengths, and 1% high and 13% for 53 coordination numbers. Between like materials the Tauc gap did no better than predicting no change. There were too few cases to judge dielectric constant κ. No formation energy or thermal conductivity was compared.", "properties": {"density": {"bar": "met", "least_change_taken_as_resolved": "10%"}, "Young's modulus": {"bar": "missed, with an error in a change of 20%, against a bar of 13% and 44% for predicting no change", "least_change_taken_as_resolved": "22%"}, "refractive index": {"bar": "missed, with an error in a change of 11%, against a bar of 3.5% and 22% for predicting no change", "least_change_taken_as_resolved": "13%"}, "mean bond length": {"bar": "missed, with an error in a change of 2.7% among films, against a bar of 2% and 22% for predicting no change", "least_change_taken_as_resolved": "4%"}, "mean coordination number": {"bar": "missed, with an error in a change of 13% (15% among films), against a bar of 10% and 69% for predicting no change", "least_change_taken_as_resolved": "17%"}}, "failed": {"Tauc gap, between like materials": "an error in a change of 29%, against a bar of 9% and 24% for predicting no change"}}, "atoms_in_the_cell": {"Ge": 26, "Sb": 36, "Se": 41}, "density_g_per_cm3": 5.177, "youngs_modulus_gpa": 25.12, "mean_coordination": 2.913, "mean_bond_length_angstrom": 2.611, "formation_energy_ev_per_atom": -0.052, "refractive_index": 4.159, "tauc_gap_ev": 0.759, "bulk_modulus_gpa": 20.191, "shear_modulus_gpa": 9.717, "hse06_gap_between_levels_at_gamma_ev": 0.635, "failures": ["It gave no response to a field. Its ε∞ was very uneven or far too large, as a level in the gap can make it, and is left out."], "structure_from_the_learned_potential": {"cubic_cell_side_angstrom": 14.461, "positions_angstrom": {"Ge": [[9.682, 6.357, 8.8], [1.501, 2.198, 13.609], [8.413, 4.307, 9.275], [13.27, 2.249, 1.842], [0.936, 6.521, 7.438], [6.252, 2.088, 6.851], [7.399, 8.664, 0.086], [13.461, 13.613, 13.66], [1.486, 4.71, 5.815], [9.278, 6.237, 1.779], [12.918, 12.486, 3.539], [8.418, 3.225, 7.027], [1.985, 9.262, 13.917], [2.074, 12.969, 13.57], [4.635, 14.231, 9.238], [4.288, 3.335, 2.238], [10.303, 3.502, 3.603], [8.864, 11.52, 4.803], [0.932, 8.691, 6.303], [7.884, 9.561, 10.849], [11.23, 8.769, 4.34], [7.082, 11.456, 9.429], [9.959, 8.244, 10.418], [13.741, 1.421, 12.769], [9.055, 9.567, 1.932], [6.701, 6.087, 2.105]], "Sb": [[4.62, 6.381, 4.982], [3.126, 3.776, 9.588], [3.359, 13.117, 2.576], [6.816, 2.276, 12.186], [5.817, 7.21, 8.576], [12.377, 13.299, 7.525], [11.029, 8.288, 12.907], [12.697, 1.864, 10.354], [14.317, 10.815, 7.593], [6.39, 14.371, 5.306], [13.407, 9.375, 9.934], [10.399, 1.44, 6.883], [9.67, 14.221, 10.41], [13.338, 6.516, 9.071], [6.708, 2.786, 0.672], [12.596, 4.71, 3.01], [11.246, 6.058, 6.592], [11.03, 12.539, 13.925], [8.883, 5.114, 5.197], [14.035, 3.1, 4.916], [3.68, 3.351, 6.823], [7.798, 14.043, 12.651], [1.444, 9.595, 2.884], [2.085, 1.054, 6.16], [6.252, 11.516, 1.473], [3.744, 9.627, 8.359], [3.659, 0.665, 12.898], [0.179, 4.018, 9.904], [3.64, 13.234, 6.972], [12.414, 3.492, 7.236], [3.353, 6.691, 12.22], [1.314, 4.594, 12.448], [4.02, 1.04, 4.011], [13.627, 5.384, 14.172], [2.065, 11.911, 9.006], [10.323, 0.856, 4.057]], "Se": [[8.7, 12.835, 8.411], [9.308, 3.788, 1.347], [0.819, 11.748, 4.192], [8.546, 9.072, 4.276], [1.187, 2.975, 1.392], [6.421, 1.317, 9.122], [8.142, 7.697, 7.563], [8.223, 10.473, 13.034], [5.726, 5.145, 0.084], [11.403, 9.254, 1.894], [11.395, 11.171, 5.156], [0.333, 12.392, 12.058], [14.206, 8.19, 4.275], [9.948, 0.424, 13.995], [1.685, 8.606, 11.648], [3.188, 7.386, 0.266], [2.442, 5.639, 3.81], [8.789, 12.03, 2.241], [11.208, 12.31, 11.323], [3.225, 9.202, 5.776], [0.658, 13.589, 0.956], [8.956, 6.823, 13.742], [12.286, 6.17, 12.103], [9.115, 3.265, 11.305], [2.763, 0.792, 10.428], [5.422, 13.924, 0.984], [7.791, 1.079, 3.455], [12.373, 3.031, 13.981], [6.011, 4.32, 3.783], [6.118, 4.877, 9.695], [5.952, 10.729, 7.459], [11.085, 9.597, 8.802], [5.041, 11.467, 3.746], [5.413, 12.586, 10.801], [5.798, 8.42, 10.95], [2.778, 6.411, 9.024], [14.461, 9.637, 0.667], [3.514, 11.09, 14.008], [13.365, 14.19, 5.318], [14.114, 0.292, 8.844], [5.345, 7.853, 2.979]]}}, "structure_relaxed_by_dft": {"cubic_cell_side_angstrom": 14.502, "positions_angstrom": {"Ge": [[9.636, 6.436, 8.841], [1.51, 2.084, 13.764], [8.408, 4.349, 9.25], [13.352, 2.139, 2.019], [1.055, 6.607, 7.677], [6.158, 2.188, 6.749], [7.442, 8.762, 0.107], [13.491, 13.613, 13.681], [1.444, 4.732, 6.125], [9.451, 6.509, 1.938], [13.066, 12.495, 3.5], [8.308, 3.42, 6.91], [1.997, 9.244, 13.974], [2.079, 12.936, 13.565], [4.711, 14.14, 9.164], [4.441, 3.635, 1.182], [10.422, 3.688, 3.732], [9.054, 11.817, 4.694], [1.024, 8.705, 6.388], [7.874, 9.535, 10.936], [11.25, 8.814, 4.199], [7.128, 11.398, 9.446], [9.976, 8.289, 10.469], [13.816, 1.383, 12.843], [9.048, 9.763, 1.923], [6.853, 6.067, 2.111]], "Sb": [[4.673, 6.064, 4.872], [3.252, 3.272, 9.964], [3.232, 13.179, 2.61], [6.75, 2.241, 12.077], [5.758, 7.16, 8.718], [12.455, 13.486, 7.564], [11.223, 8.354, 12.933], [12.782, 1.963, 10.475], [14.247, 10.886, 7.465], [6.207, 0.008, 5.155], [13.266, 9.433, 9.788], [10.179, 1.475, 7.007], [9.692, 14.222, 10.354], [13.348, 6.614, 9.053], [6.944, 2.787, 0.409], [12.903, 4.589, 3.304], [11.242, 6.235, 6.7], [11.021, 12.593, 13.882], [8.827, 5.344, 5.121], [14.035, 3.021, 5.405], [3.542, 3.176, 7.12], [7.81, 14.099, 12.602], [1.544, 9.542, 2.967], [2.064, 0.882, 6.223], [6.178, 11.693, 1.342], [3.772, 9.554, 8.371], [3.67, 0.573, 12.938], [0.328, 3.997, 10.013], [3.678, 13.094, 6.947], [12.146, 3.588, 7.501], [3.305, 6.631, 12.26], [1.284, 4.503, 12.626], [3.824, 1.159, 3.931], [13.612, 5.29, 14.367], [2.008, 11.841, 8.938], [10.267, 0.992, 4.145]], "Se": [[8.646, 12.841, 8.379], [9.914, 4.198, 1.403], [0.964, 11.768, 4.225], [8.558, 9.357, 4.294], [1.213, 2.874, 1.509], [6.403, 1.273, 8.974], [8.044, 7.832, 7.678], [8.234, 10.556, 13.076], [5.997, 5.244, 14.384], [11.41, 9.516, 1.771], [11.542, 11.187, 5.092], [0.316, 12.387, 12.063], [14.289, 8.176, 4.321], [9.993, 0.478, 13.864], [1.584, 8.519, 11.74], [3.282, 7.45, 0.294], [2.295, 5.473, 4.014], [8.756, 12.225, 2.071], [11.196, 12.263, 11.292], [3.357, 9.074, 5.802], [0.669, 13.516, 0.932], [9.109, 7.021, 13.883], [12.329, 6.111, 12.247], [9.128, 3.195, 11.218], [2.747, 0.584, 10.375], [5.333, 14.129, 1.003], [7.756, 1.147, 3.404], [12.414, 2.93, 14.175], [5.85, 4.145, 3.336], [6.188, 4.902, 9.909], [5.95, 10.728, 7.479], [10.889, 9.721, 8.77], [4.996, 11.502, 3.627], [5.5, 12.594, 10.825], [5.74, 8.466, 11.081], [2.798, 6.2, 9.324], [0.068, 9.64, 0.776], [3.543, 11.081, 13.968], [13.293, 14.281, 5.227], [14.182, 0.349, 8.944], [5.376, 7.736, 3.048]]}}, "run_times": ["melt and quench on a learned NEP in LAMMPS, and an anneal on PET-MAD-S 1.6, 6 runs (97 to 103 atoms): 1,069 to 1,158 s each on 4 vCPUs (AMD EPYC).", "r²SCAN+rVV10 relaxation in VASP, 6 runs (97 to 103 atoms): 406 to 969 s each on 16 vCPUs (AMD EPYC, Intel Xeon).", "r²SCAN response to a field in VASP, with no result, 2 runs: 145 to 5,416 s each on 16 vCPUs (Intel Xeon).", "r²SCAN+rVV10 elastic constants in VASP, 6 runs (97 to 103 atoms): 554 to 1,429 s each on 16 vCPUs (AMD EPYC, Intel Xeon).", "HSE06 levels in VASP, 4 runs (97 to 103 atoms): 136 to 205 s each on 16 vCPUs (AMD EPYC, Intel Xeon).", "r²SCAN optical spectrum in VASP, 4 runs (97 to 103 atoms): 341 to 523 s each on 16 vCPUs (AMD EPYC, Intel Xeon).", "r²SCAN response to a field in VASP, 2 runs (103 atoms): 1,503 to 2,005 s each on 16 vCPUs (AMD EPYC).", "r²SCAN+rVV10 force constants in VASP, 2 runs (103 atoms): 646 to 710 s each on 16 vCPUs (AMD EPYC)."]}